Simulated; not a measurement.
{"series": "The ions of RuFₙ, in the gas", "what_changes": "the number of F ligands, n", "about": "These values are gathered from the members' own records, and the series may have further members that aren't given here. A pair of members is compared in the methods that have both. The methods disagree on it if two put it in opposite orders, each by more than any stated margin, and it's otherwise too close to tell if one is within that margin. Signs are counted likewise. A percentage is null where the mean size is within the margin. Agreement between methods doesn't show that they're right.", "quantities": [{"quantity": "the vertical ionisation energy, in eV", "methods_and_checks": ["Single points in PySCF, in a triple-zeta basis with diffuse functions (quadruple zeta for CCSD(T)), on ωB97X-D3(BJ) structures, with a shared spin–orbit shift and, unless the value is vertical, zero-point energy. A member may never have been made. The check that follows covers only the members that are marked as within it. On 24 measured vertical ionisation energies of transition metals' compounds (d⁰ and d¹⁰ halides and oxides, metallocenes and two carbonyls), ωB97M-V is off by a mean of 0.22 eV (2.3%), which passes the limit of 5% that was set beforehand, as do its trends."], "members": [{"member": "RuF", "note": "The spin–orbit shift, which is only rough for a transition metal's ions, is 0.16 eV for this value.", "ωB97M-V": 8.41, "PBE0-D3(BJ)": 8.33, "r²SCAN-D4": 8.27, "B2GP-PLYP-D3(BJ)": 8.31, "CCSD(T)": 8.23}, {"member": "RuF2", "ωB97M-V": 10.5, "PBE0-D3(BJ)": 10.53, "r²SCAN-D4": 10.35, "B2GP-PLYP-D3(BJ)": 10.59, "CCSD(T)": 10.67}, {"member": "RuF3", "ωB97M-V": 11.12, "PBE0-D3(BJ)": 10.87, "r²SCAN-D4": 10.43, "B2GP-PLYP-D3(BJ)": 10.84, "CCSD(T)": 10.9}, {"member": "RuF4", "note": "CCSD(T) is unsure, since its triples move it by 1.17 eV for this value.", "ωB97M-V": 12.79, "r²SCAN-D4": 11.94, "B2GP-PLYP-D3(BJ)": 12.2}, {"member": "RuF5", "note": "ωB97M-V is 0.36 eV from CCSD(T) for this value, so the main value is unsure. CCSD(T) is unsure, since its triples move it by 1.25 eV for this value.", "ωB97M-V": 13.12, "PBE0-D3(BJ)": 12.85, "r²SCAN-D4": 12.16, "B2GP-PLYP-D3(BJ)": 12.34, "CCSD(T)": 12.76}, {"member": "RuF6", "note": "The double hybrid lies 0.61 eV outside the other functionals' range for this value. Either side may be wrong, as where one determinant describes a species badly. In the reference determinant of B2GP-PLYP-D3(BJ), RuF6⁺ at the neutral's structure is a mixture of spins (⟨S²⟩ is 1.66, against 0.75 for a pure doublet), which makes B2GP-PLYP-D3(BJ) less sure. Its own record has more doubts.", "ωB97M-V": 13.7, "PBE0-D3(BJ)": 13.35, "B2GP-PLYP-D3(BJ)": 14.31}]}, {"quantity": "the adiabatic ionisation energy, in eV", "methods_and_checks": ["Single points in PySCF, in a triple-zeta basis with diffuse functions (quadruple zeta for CCSD(T)), on ωB97X-D3(BJ) structures, with a shared spin–orbit shift and, unless the value is vertical, zero-point energy. A member may never have been made. Each ion has the lowest form that any start reached. Other isomers weren't searched for, and may lie lower. The check that follows covers only the members that are marked as within it. On 23 measured adiabatic ionisation energies of transition metals' compounds (small oxides, carbonyls, Cp compounds and three monofluorides), ωB97M-V is off by a mean of 0.22 eV (2.9%), which passes the limit of 5% that was set beforehand, as do its trends."], "members": [{"member": "RuF", "note": "The spin–orbit shift, which is only rough for a transition metal's ions, is 0.16 eV for this value.", "ωB97M-V": 8.32, "PBE0-D3(BJ)": 8.21, "r²SCAN-D4": 8.16, "B2GP-PLYP-D3(BJ)": 8.21, "CCSD(T)": 8.14}, {"member": "RuF2", "ωB97M-V": 10.29, "PBE0-D3(BJ)": 10.31, "r²SCAN-D4": 10.21, "B2GP-PLYP-D3(BJ)": 10.4, "CCSD(T)": 10.49}, {"member": "RuF3", "note": "The methods disagree on the spin of RuF3⁺: the quintet is lower in PBE0-D3(BJ) and r²SCAN-D4, by up to 0.10 eV. The relaxed RuF3⁺ is taken as the triplet in every method.", "ωB97M-V": 10.71, "PBE0-D3(BJ)": 10.6, "r²SCAN-D4": 10.34, "B2GP-PLYP-D3(BJ)": 10.59, "CCSD(T)": 10.69}, {"member": "RuF4", "note": "The methods disagree on the spin of RuF4⁺: the quartet is lower in r²SCAN-D4, by up to 0.04 eV. The relaxed RuF4⁺ is taken as the doublet in every method.", "ωB97M-V": 11.58, "PBE0-D3(BJ)": 11.61, "r²SCAN-D4": 11.4, "B2GP-PLYP-D3(BJ)": 11.53, "CCSD(T)": 11.76}, {"member": "RuF5", "note": "CCSD(T) is unsure, since its triples move it by 0.69 eV for this value.", "ωB97M-V": 12.34, "PBE0-D3(BJ)": 12.14, "r²SCAN-D4": 11.71, "B2GP-PLYP-D3(BJ)": 11.98, "CCSD(T)": 12.22}, {"member": "RuF6", "note": "With the spin–orbit shift, which the relaxation lacks, the relaxed RuF6⁺ is 0.07 eV higher than at the neutral's structure, so it may not be the lowest form. In PBE0-D3(BJ) and r²SCAN-D4 the adiabatic ionisation energy is above the vertical one, by up to 1.32 eV in electronic energy, which a method's own lowest structures and states couldn't give. These are single points on ωB97X-D3(BJ)'s, so at least one of the two values is poor there. Its own record has more doubts.", "ωB97M-V": 13.74, "PBE0-D3(BJ)": 13.71, "r²SCAN-D4": 13.89, "B2GP-PLYP-D3(BJ)": 13.81}], "agreement": {"margin": 0.05, "all methods": {"on_each_member's_sign": {"agree": 6, "disagree": 0}, "on_each_pair's_order": {"agree": 15, "disagree": 0}}, "PBE0-D3(BJ) against ωB97M-V": {"on_each_member's_sign": {"agree": 6, "disagree": 0}, "on_each_pair's_order": {"agree": 15, "disagree": 0}, "mean_difference": -0.0667, "mean_absolute_difference_as_percent_of_the_mean_size": 0.7, "mean_absolute_difference_in_changes_between_members_as_percent_of_their_mean_size": 4.7}, "r²SCAN-D4 against ωB97M-V": {"on_each_member's_sign": {"agree": 6, "disagree": 0}, "on_each_pair's_order": {"agree": 15, "disagree": 0}, "mean_difference": -0.212, "mean_absolute_difference_as_percent_of_the_mean_size": 2.3, "mean_absolute_difference_in_changes_between_members_as_percent_of_their_mean_size": 14.0}, "B2GP-PLYP-D3(BJ) against ωB97M-V": {"on_each_member's_sign": {"agree": 6, "disagree": 0}, "on_each_pair's_order": {"agree": 15, "disagree": 0}, "mean_difference": -0.0767, "mean_absolute_difference_as_percent_of_the_mean_size": 1.2, "mean_absolute_difference_in_changes_between_members_as_percent_of_their_mean_size": 8.7}, "CCSD(T) against ωB97M-V": {"on_each_member's_sign": {"agree": 5, "disagree": 0}, "on_each_pair's_order": {"agree": 10, "disagree": 0}, "mean_difference": 0.012, "mean_absolute_difference_as_percent_of_the_mean_size": 1.3, "mean_absolute_difference_in_changes_between_members_as_percent_of_their_mean_size": 11.4}}}, {"quantity": "the adiabatic electron affinity, in eV", "methods_and_checks": ["Single points in PySCF, in a triple-zeta basis with diffuse functions (quadruple zeta for CCSD(T)), on ωB97X-D3(BJ) structures, with a shared spin–orbit shift and, unless the value is vertical, zero-point energy. A member may never have been made. Each ion has the lowest form that any start reached. Other isomers weren't searched for, and may lie lower. The check that follows covers only the members that are marked as within it. On 36 measured adiabatic electron affinities of transition metals' compounds (mostly oxides and carbonyls, with only two halides), ωB97M-V is off by a mean of 0.20 eV (9.8%), which passes the limit of 12% that was set beforehand, as do its trends."], "members": [{"member": "RuF", "note": "ωB97M-V is 0.44 eV from CCSD(T) for this value, so the main value is unsure. The spin–orbit shift, which is only rough for a transition metal's ions, is 0.16 eV for this value.", "ωB97M-V": 1.13, "PBE0-D3(BJ)": 1.25, "r²SCAN-D4": 1.45, "B2GP-PLYP-D3(BJ)": 1.32, "CCSD(T)": 1.57}, {"member": "RuF2", "ωB97M-V": 2.02, "PBE0-D3(BJ)": 1.82, "r²SCAN-D4": 1.88, "B2GP-PLYP-D3(BJ)": 2.0, "CCSD(T)": 2.01}, {"member": "RuF3", "ωB97M-V": 2.99, "PBE0-D3(BJ)": 2.79, "r²SCAN-D4": 2.67, "B2GP-PLYP-D3(BJ)": 3.02, "CCSD(T)": 3.11}, {"member": "RuF4", "ωB97M-V": 4.58, "PBE0-D3(BJ)": 4.25, "r²SCAN-D4": 4.03, "B2GP-PLYP-D3(BJ)": 4.43, "CCSD(T)": 4.5}, {"member": "RuF5", "note": "The triplet of RuF5⁻ lies too close to its quintet to be sure of its spin.", "ωB97M-V": 4.8, "PBE0-D3(BJ)": 4.55, "r²SCAN-D4": 4.23, "B2GP-PLYP-D3(BJ)": 4.63, "CCSD(T)": 4.83}, {"member": "RuF6", "note": "ωB97M-V lies 0.31 eV outside the other functionals' range for this value, so the main value is unsure. In smaller compounds of transition metals where it did so, CCSD(T) usually lay towards the others.", "ωB97M-V": 6.97, "PBE0-D3(BJ)": 6.66, "r²SCAN-D4": 6.12, "B2GP-PLYP-D3(BJ)": 6.5}], "agreement": {"margin": 0.05, "all methods": {"on_each_member's_sign": {"agree": 6, "disagree": 0}, "on_each_pair's_order": {"agree": 15, "disagree": 0}}, "PBE0-D3(BJ) against ωB97M-V": {"on_each_member's_sign": {"agree": 6, "disagree": 0}, "on_each_pair's_order": {"agree": 15, "disagree": 0}, "mean_difference": -0.195, "mean_absolute_difference_as_percent_of_the_mean_size": 6.3, "mean_absolute_difference_in_changes_between_members_as_percent_of_their_mean_size": 6.7}, "r²SCAN-D4 against ωB97M-V": {"on_each_member's_sign": {"agree": 6, "disagree": 0}, "on_each_pair's_order": {"agree": 15, "disagree": 0}, "mean_difference": -0.352, "mean_absolute_difference_as_percent_of_the_mean_size": 12.2, "mean_absolute_difference_in_changes_between_members_as_percent_of_their_mean_size": 18.8}, "B2GP-PLYP-D3(BJ) against ωB97M-V": {"on_each_member's_sign": {"agree": 6, "disagree": 0}, "on_each_pair's_order": {"agree": 15, "disagree": 0}, "mean_difference": -0.0983, "mean_absolute_difference_as_percent_of_the_mean_size": 4.6, "mean_absolute_difference_in_changes_between_members_as_percent_of_their_mean_size": 10.3}, "CCSD(T) against ωB97M-V": {"on_each_member's_sign": {"agree": 5, "disagree": 0}, "on_each_pair's_order": {"agree": 10, "disagree": 0}, "mean_difference": 0.1, "mean_absolute_difference_as_percent_of_the_mean_size": 4.4, "mean_absolute_difference_in_changes_between_members_as_percent_of_their_mean_size": 11.8}}}, {"quantity": "the peak of the total cross section for ionisation by electrons, in Å²", "methods_and_checks": ["The binary-encounter-Bethe (BEB) model, on PySCF's Hartree–Fock orbitals with its threshold moved to DFT's ionisation energy, or on G₀W₀'s levels from ωB97X-D3(BJ). Both have core potentials beyond Ne. On 1 measured peak cross section of a transition metal's compound, BEB on Hartree–Fock's levels is off by 0.30 Å² (2.0%), but that is too few to judge."], "members": [{"member": "RuF", "BEB on Hartree–Fock's levels": 7.08, "BEB on G₀W₀'s levels": 8.51}, {"member": "RuF2", "BEB on Hartree–Fock's levels": 6.28, "BEB on G₀W₀'s levels": 7.77}, {"member": "RuF3", "BEB on Hartree–Fock's levels": 6.84, "BEB on G₀W₀'s levels": 8.69}, {"member": "RuF4", "BEB on Hartree–Fock's levels": 7.64, "BEB on G₀W₀'s levels": 9.33}, {"member": "RuF5", "BEB on Hartree–Fock's levels": 7.92, "BEB on G₀W₀'s levels": 10.3}, {"member": "RuF6", "BEB on Hartree–Fock's levels": 8.74, "BEB on G₀W₀'s levels": 11.4}], "agreement": {"BEB on G₀W₀'s levels against BEB on Hartree–Fock's levels": {"on_each_member's_sign": {"agree": 6, "disagree": 0}, "on_each_pair's_order": {"agree": 14, "disagree": 1}, "mean_difference": 1.92, "mean_absolute_difference_as_percent_of_the_mean_size": 25.8, "mean_absolute_difference_in_changes_between_members_as_percent_of_their_mean_size": 55.8}}}, {"quantity": "the mean static electronic polarisability, in Å³", "methods_and_checks": ["ωB97M-V without its VV10 term, in PySCF, with all electrons in x2c-TZVPPall and diffuse functions. The polarisability is the electronic part alone, from the dipole in small static fields. The check that follows covers only the members that are marked as within it. On 16 measured polarisabilities (of hydrides, halides, three metallocenes and OsO4), ωB97M-V is off by a mean of 0.31 Å³ (3.6%), which passes the limit of 6% that was set beforehand, as do its trends."], "members": [{"member": "RuF", "ωB97M-V": 4.97}, {"member": "RuF2", "ωB97M-V": 4.79}, {"member": "RuF3", "ωB97M-V": 5.25}, {"member": "RuF4", "ωB97M-V": 6.09}, {"member": "RuF5", "ωB97M-V": 6.86}, {"member": "RuF6", "ωB97M-V": 8.02}]}]}